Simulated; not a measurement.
{"formula": "HfZr2TaN", "space_group": "P4/mmm", "property": "Bader charges", "method": {"name": "r²SCAN, with Bader's analysis of the density", "program": "our DFT code", "known_error": "In our tests on over 100 crystals, our DFT code's and VASP's mean charges of an element differed by 0.01 e in the median, and by about 0.3 e at most, in perchlorates, where our DFT code's match a calculation with all the electrons."}, "notes": ["A Bader charge is not an oxidation state: in a salt it's usually smaller, and in an alloy it also counts how the atoms share the space.", "Our own script averages the atoms' charges, and gives any maximum of the density on a bond between two like atoms of a non-metal or metalloid to those atoms.", "Electrons between the atoms, as in an electride, count as an atom's unless the density has a maximum there.", "The values leave out spin–orbit coupling."], "values": {"mean_charges_e": {"Hf": 1.1, "Zr": 1.21, "Ta": -1.5, "N": -2.01}, "mean_basin_volumes_Å3": {"Hf": 16.6, "Zr": 15.7, "Ta": 30.0, "N": 11.7}}, "structure": {"cell": {"a": 4.517, "c": 4.396}, "sites": [["Hf", "1a", 0, 0, 0], ["Zr", "2e", 0, 0.5, 0.5], ["Ta", "1c", 0.5, 0.5, 0], ["N", "1b", 0, 0, 0.5]], "relaxed_in": "r²SCAN", "starting_structure": "a calculated one from the Alexandria database"}, "ground_state": {"method": "r²SCAN", "program": "our DFT code", "energy_above_hull_meV_per_atom": 96, "magnetic_order": "none"}, "run_times": {"this_property": ["Our DFT code, r²SCAN single point with Bader charges (5 atoms, 972 k-points): 33 s on 4 vCPUs (Intel Xeon)."]}}